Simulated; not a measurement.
{"formula": "La(CN2)F", "space_group": "Cmcm", "property": "core-level shift in X-ray photoemission", "of": {"line": "C 1s", "reference": "graphite, in space group 194"}, "method": {"name": "r²SCAN without spin–orbit coupling, with a core electron taken out of one atom in a supercell of 60 atoms, and the valence electrons relaxed (ΔSCF). Our own script subtracts the reference crystal's result", "program": "VASP 6.6.1, with our DFT code and pydefect 0.10.1 for a charged supercell's images", "known_error": "Our only tests on halides were five lines of Cl, Br and I, whose shifts lay from 0.3 eV below rough measured ones to 1.7 above them, and in oxides with a gap most shifts were about 1 eV too high."}, "notes": ["The hole leaves the supercell charged. The screening part includes a correction of +0.54 eV for its periodic images, with the electrons' permittivity of 3.4 to 4.9 that our DFT code gives in r²SCAN.", "Counted from the valence band's top, as the known error's measurements of such crystals are too, a shift tells as much of that top as of the atom's charge. Counted from the Fermi level, as most spectra are, the line would lie higher by up to that top's real distance from the conduction band. The top is r²SCAN's, whose error differs between kinds of state, so a small shift between two crystals with unlike tops may be the functional's.", "A positive shift is a higher binding energy than the reference's. The initial-state part is from the level's depth in the ground state, and the screening part is positive where the hole is screened less well than in the reference. Satellites, vibrations and surfaces are left out.", "The level's depth is from the crystal's own cell, and the screening part from two runs of the supercell with the same settings, with the hole and without. There the hole's atom is a species of its own, and the others may have softer PAW files.", "The reference was calculated at its measured structure.", "The remaining notes are on the crystal's structure and ground state.", "The gap in r²SCAN is typically 20 to 30% too narrow, by our tests."], "values": {"binding_energy_from_the_valence_band_top_eV": 285.26, "binding_energy_shift_eV": 0.86, "initial_state_part_eV": -0.27, "screening_part_eV": 1.14, "counted_from": "the valence band's top", "reference_counted_from": "the Fermi level"}, "structure": {"cell": {"a": 3.877, "b": 8.736, "c": 7.84}, "sites": [["La", "4c", 0, 0.2774, 0.25], ["C", "4a", 0, 0, 0], ["N", "8f", 0, 0.1316, 0.5525], ["F", "4c", 0, 0.5822, 0.25]], "relaxed_in": "r²SCAN", "starting_structure": "a calculated one from the Materials Project"}, "ground_state": {"method": "r²SCAN", "program": "our DFT code", "energy_above_hull_meV_per_atom": 0, "magnetic_order": "none"}, "run_times": {"this_property": ["Our DFT code, r²SCAN DFPT permittivity and Born charges with their ground state (10 atoms, 80 k-points, further k-points of its own for the field's response): 11 s on 16 vCPUs (AMD EPYC).", "pydefect, image-charge correction: 2 s on 4 vCPUs (AMD EPYC).", "Its runs, timed or not, include those on its reference."]}}